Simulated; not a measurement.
{"formula": "Sc2HfAs2", "space_group": "P4/mbm", "property": "plasma frequency and Fermi velocity", "method": {"name": "r²SCAN", "program": "The DFT code and BoltzTraP2 26.3.1", "known_error": "In our tests on 28 metals, its plasma frequencies missed the measured ones by 13% in the median and were mostly too high, most of all in the magnets Fe and FeSn, at 1.7 and 2.6 times the measured."}, "notes": ["BoltzTraP2 interpolated the bands from 450 irreducible k-points. The sums over the Fermi surface are at 300 K, without spin–orbit coupling. The plasma frequency is Drude's, unscreened. All electrons are taken to have one mean free path λ, which isn't calculated. Correlations that make electrons heavier are left out.", "These are the figures of the magnetic order that is given, and can change much with that order."], "caution": "The crystal's structure or ground state is in some doubt; see the notes after the results.", "structure": {"cell": {"a": 7.218, "c": 3.713}, "sites": [["Sc", "4g", 0.1541, 0.6541, 0], ["Hf", "2b", 0, 0, 0.5], ["As", "4h", 0.3487, 0.8487, 0.5]], "relaxed_in": "r²SCAN", "starting_structure": "a calculated one from the Alexandria database"}, "values": {"plasma_frequency_eV": 2.52, "rms_fermi_velocity_1e5_m_per_s": 3.21, "resistivity_times_mean_free_path_1e-16_ohm_m2": 26.2, "lowest_plasma_frequency_eV": 2.25, "highest_plasma_frequency_eV": 2.97, "resistivity_times_mean_free_path_along_best_axis_1e-16_ohm_m2": 18.1, "resistivity_times_mean_free_path_along_worst_axis_1e-16_ohm_m2": 33.7}, "ground_state": {"method": "r²SCAN", "program": "dft", "energy_above_hull_meV_per_atom": 105, "magnetic_order": "antiferromagnetic"}, "notes_on_the_results": {"notes": ["The plasma frequency is 2.25 eV in the ab plane and 2.97 along c, with a root mean square of 2.52. On their own k-mesh, these sums have 0.45 states per eV and atom at the Fermi level.", "The resistivity times λ is 33.7 × 10⁻¹⁶ Ω m² in the ab plane and 18.1 along c, with a harmonic mean of 26.2.", "The remaining notes are on the crystal's structure and ground state.", "DFT often gives a metal weak moments that the real one lacks, so this one's may not be real."]}, "run_times": {"this_property": ["r²SCAN single point with band energies, 5 runs (10 atoms, 448 k-points, spin-polarised): from 25 s (bands at 81 k-points) to 42 s (bands at 320 k-points) on 16 vCPUs, summing to 2.8 min.", "BoltzTraP2, band interpolation and Boltzmann transport, 3 runs (10 atoms, 10 bands): from 3 s (81 irreducible k-points) to 5 s (450 irreducible k-points) on 4 vCPUs (AMD EPYC), summing to 11 s.", "Together these used 45 vCPU-minutes."]}}